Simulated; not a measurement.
{"formula": "Zn2InGa9", "space_group": "P6/mmm", "property": "optical response and colour of a metal", "method": {"name": "r²SCAN", "program": "dft", "known_error": "In our tests on 21 metals, its reflectance near 633 nm missed the measured one by 4 percentage points in the median, but by 19 to 28 in copper, TiN and AuAl₂, and in an earlier test by 38 in VN."}, "notes": ["The spectrum is that of independent particles, without local fields or spin–orbit coupling. The free electrons' damping isn't calculated, but taken as 0.1 eV. The transitions between bands are smeared by 0.1 eV, and their lifetimes, which would smooth peaks and dips, are left out.", "A reflectance is a flat surface's at normal incidence, and the colour is that of its mirror reflection in daylight. They and ε are means over polarisations. The film is free-standing and has that mean ε, and the sunlight is AM1.5G. The sphere is far smaller than the wavelength, and a value for a range is a mean over photon energy.", "The lowest plasmon is taken as the first energy at which ε₁ rises through zero with an ε₂ under 2, or under 5 if that zero is sharp. The strongest peak of energy loss can lie far higher. Over 8 eV ε₁ often grazes zero, so the plasmon can be many eV wide, and another zero could have counted. Its energy hasn't been tested against measurement."], "values": {"unscreened_plasma_energy_of_free_electrons_eV": 7.92, "polarisation_of_plasmon_and_onset": "none, as they are those of the mean ε", "lowest_plasmon_eV": 13.11, "interband_onset_eV": null, "reflectance_percent": {"450 nm": 86, "550 nm": 86, "633 nm": 85, "650 nm": 85}, "permittivity_at_633_nm": {"ε1": -41, "ε2": 28}, "interband_ε2": {"0.5 eV": 225, "0.75 eV": 131, "1 eV": 98, "1.25 eV": 63, "1.5 eV": 40, "2 eV": 26, "3 eV": 8.6, "5 eV": 1.8}, "plasmonic_quality_−ε1/ε2_at_633_nm": 1.5, "colour_CIELAB": {"L*": 94, "a*": 0, "b*": 0, "C*": 0}, "sunlight_absorbed_by_an_opaque_piece_percent": 13, "daylight_through_a_10_nm_film_percent": 10, "width_of_hyperbolic_range_eV": 0.0, "absorption_of_a_small_sphere_in_water_um2_per_um3": {"400 to 700 nm": 4.3, "700 to 1350 nm": 1.2}, "mean_interband_ε2_from_800_to_2500_nm": 103}, "structure": {"cell": {"a": 8.328, "c": 3.792}, "sites": [["Zn", "2c", "1/3", "2/3", 0], ["In", "1a", 0, 0, 0], ["Ga", "3f", 0.5, 0, 0], ["Ga", "6m", 0.1856, 0.3712, 0.5]], "relaxed_in": "r²SCAN", "starting_structure": "a calculated one from the Alexandria database"}, "ground_state": {"method": "r²SCAN", "program": "dft", "energy_above_hull_meV_per_atom": 143, "magnetic_order": "none"}, "notes_on_the_results": {"notes": ["With the transitions between bands, the lowest plasmon lies at 13.11 eV, where the mean ε₁ rises through zero and ε₂, with the free electrons' part, is 0.19.", "The mean ε₂ of the transitions between bands is already over 1 at 0.3 eV, the lowest energy that is looked at, so no onset is given. A clear window, in which it stays under 1 just above the plasmon, is looked for only where the plasmon lies under 5 eV.", "At 633 nm, by axis, ε is −48 + 23i across c and −28 + 36i along c. Depending on the polarisation, it reflects 89% across c and 78% along c, a contrast of 11 points.", "The absorption of a small sphere of it in water has no strong, clear peak between 0.5 and 5 eV, but rises to 51 μm² per μm³ by 5 eV. The sphere's plasmon needs ε₁ near −3.5 and a small ε₂."]}, "run_times": {"this_property": ["r²SCAN single point with independent-particle optics (12 atoms, 324 k-points, 149 bands, k·p interpolation between the k-points): 2.4 min on 4 vCPUs (Intel Xeon)."]}}